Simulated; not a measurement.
{"formula": "CrO3", "space_group": "Ama2", "property": "point defect", "of": {"defect": "interstitial O"}, "method": {"name": "r²SCAN+rVV10 supercell at one k-point, searched from several starting structures in PBEsol, corrected for its size, and set against HSE06's band edges", "program": "VASP 6.6.1, with our DFT code for the band edges and the permittivity, and pydefect 0.10.1 for the correction"}, "notes": ["Charges from +4 to −2 were calculated, in a supercell of 64 atoms whose images lie 10.0 Å apart. There, at one mean-value k-point, away from Γ, VASP relaxed 30 defect structures with PBEsol, and then, with r²SCAN+rVV10, the best at each charge that the defect held. A relaxation stops, often at its first step in the second functional, once it is predicted to gain under 4 meV more in the first or 8 meV in the second, and that gain is counted. One that runs out of steps may have up to 50 meV left. The size correction (after Kumagai and Oba) uses a static permittivity of 3.9 to 11.0 by axis.", "Each charge's spin was chosen at a k-point that splits degenerate levels, and in PBEsol unless another came close there, so a higher one may be the true one. Only its likeliest places were calculated, so a lower one may have been missed. Only the nearest neighbours are listed, so longer bonds may be left out.", "The remaining notes are on the crystal's structure and ground state.", "The gap in r²SCAN+rVV10 is typically 20 to 30% too narrow, by our tests."], "caution": "Some of these results are doubtful; see the notes after them.", "structure": {"cell": {"a": 5.684, "b": 8.253, "c": 4.683}, "sites": [["Cr", "4b", 0.25, 0.1033, 0], ["O", "4a", 0, 0, 0.1158], ["O", "4b", 0.25, 0.1192, 0.6679], ["O", "4b", 0.25, 0.2778, 0.1313]], "relaxed_in": "r²SCAN+rVV10", "starting_structure": "a calculated one from the Materials Project"}, "values": {"stable_charges": null, "transition_levels": null, "formation_energy_with_fermi_level_at_valence_band_top_eV": null, "formation_energy_with_fermi_level_in_mid_gap_eV": null}, "ground_state": {"method": "r²SCAN+rVV10", "program": "our DFT code", "energy_above_hull_meV_per_atom": 43, "magnetic_order": "none"}, "notes_on_the_results": {"notes": ["The band edges are HSE06's, by our DFT code, 3.4 eV apart. Aligned by the mean electrostatic potential, HSE06's valence-band top lies 0.73 eV below r²SCAN+rVV10's, and its conduction-band bottom 0.46 eV above r²SCAN+rVV10's, whose gap is 2.22 eV with the supercell's settings. Unless it is said below, a deep level stays put while those edges move, so its depth changes by that edge's shift.", "The defect's levels aren't settled, since at a charge of +4 and −2 the whole cell rearranged. Started from the same rearrangement, the perfect supercell gains nothing that matters in PBEsol, so the rearrangement is the defect's own, and reaches too far for this cell.", "The study goes on without counting those runs of the defect, so none of the numbers below is settled. As the Fermi level rises through the gap, the defect's charge goes from +2 to +1, then 0, then −1. (+2/+1) lies 1.12 eV above the valence-band top and 2.29 eV below the conduction-band bottom. (+1/0) lies 2.14 eV above the valence-band top and 1.27 eV below the conduction-band bottom. (0/−1) lies 3.16 eV above the valence-band top and 0.26 eV below the conduction-band bottom.", "At a charge of −1, with one unpaired electron and 67% of the atoms' spin on one Cr, it has 1 O at 1.41 Å. At a charge of 0, it has 1 O at 1.44 Å, and 3 O atoms have moved 0.6 to 0.7 Å away from it. At a charge of +1, with one unpaired electron and 77% of the atoms' spin on two O and one Cr, it has 1 O at 1.21 Å, and one Cr atom has moved 1.4 Å away from it. At a charge of +2, with two unpaired electrons and 95% of the atoms' spin on two O, it has 1 O at 1.22 Å, and one Cr atom has moved 1.1 Å away from it.", "Formation energy, not settled: 0.82 eV with the Fermi level in mid-gap (−2.01 eV at the valence-band top and 1.00 eV at the conduction-band bottom), with a chemical potential, counted from the element at 0 K, of 0.00 eV for O. By these energies the crystal can't form from O₂ at 1000 K and 1 bar (−1.10 eV for O), so, of the growths that its competing phases allow, the one that needs the least of that gas is taken, whether or not it is the best. Where the energy is below zero, the defect would form until it had moved the Fermi level. These energies put the crystal 28 meV per atom above its competing phases of other formulas, which is within the functional's error, so it is taken as level with them, which narrows the chemical potentials' range or fixes them.", "At a charge of 0 the defect can capture a hole from the valence-band top, which frees 2.14 eV. Its luminescence isn't settled, since its levels aren't, so these numbers are only for information. The atoms then rearrange, by 17.6 amu^½ Å in mass-weighted distance, and give 1.83 eV to phonons, so the emission peaks at 0.31 eV. Of that relaxation, 0.19 eV is the correction for the cell's size, mostly for the ions' polarisation beyond it. The motion and its forces are only those within the cell. An atom moves by 1.5 Å or more, so that distance is too long if a like site lies nearer. By the forces that set off that motion, the phonons' mean energy is 18 meV, and so the Huang–Rhys factor is 102. That makes the band 0.43 eV wide at half its height in the cold, and 0.74 eV at 300 K. The two states' parabolas cross 0.01 eV up, which is the classical barrier to capture without light. Any error in HSE06's gap passes into these energies.", "At a charge of +4 and −2 at least one starting structure didn't settle, or rearranged the whole cell, and is left out. The spin isn't settled, since with three unpaired electrons the charge of +1 lies only about 0.01 eV higher than with one. (0/−1) lies inside r²SCAN+rVV10's own conduction band, and is in the gap only if it really stays put while that edge moves to HSE06's.", "These further numbers aren't settled. States at a charge of +4 and −2 aren't counted, since the whole cell rearranged. If they are counted, then by r²SCAN+rVV10's own states, at +4, +3, +2, +1, 0, −1 and −2, the uncounted state at a charge of +4 misses being stable by 1.09 eV, and the uncounted state at a charge of −2 misses being stable by 0.14 eV."], "on_the_method": {"known_error": "This sort of defect wasn't checked systematically, but donors' levels deeper than 0.1 eV were 0.4 eV from measured ones on average, and anion vacancies' 0.6 eV; formation energies were 0.5 eV off for Schottky and Frenkel pairs, nearly all in halides, and a like calculation of neutral oxygen vacancies was 0.8 eV off."}}, "run_times": {"this_property": ["Our DFT code, r²SCAN single point, 2 runs (8 atoms): 6 s (90 k-points) and 12 s (384 k-points) on 4 vCPUs (AMD EPYC).", "Our DFT code, r²SCAN single point with band energies, 3 runs (8 atoms, 90 k-points): from 8 s (bands at 34 k-points) to 14 s (bands at 103 k-points) on 4 vCPUs (AMD EPYC), summing to 33 s.", "Our DFT code, HSE06 single point with band energies (8 atoms, 90 k-points, bands at 2 k-points): 33 s on 16 vCPUs (AMD EPYC).", "Our DFT code, r²SCAN single point with band energies (8 atoms, 180 k-points, bands at 4 k-points): 7 s on 4 vCPUs (AMD EPYC).", "Our DFT code, r²SCAN DFPT Γ-point phonons, permittivity and Born charges with their ground state (8 atoms, 144 k-points, further k-points of its own for the field's response): 13 s on 16 vCPUs (AMD EPYC).", "pydefect, finite-size charge corrections, 37 runs: 2 to 3 s each on 4 vCPUs (AMD EPYC), summing to 86 s.", "Its runs, timed or not, include those on the perfect crystal, and any on an element, but not those behind its hull of competing phases."]}}